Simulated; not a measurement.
{"material": "amorphous Mg₂Ta₂O₇ on 4H-SiC", "family": "amorphous insulators on GaN and silicon carbide", "design": {"channel": "4H-SiC", "host": "Ta", "guest": "Mg", "share": 0.5, "nitrogen": 0}, "what": "one cell of amorphous Mg₂Ta₂O₇", "formula": "Mg20Ta20O70", "method": "Quenched from the melt with the learned potential PET-MAD, which also gave the vibrations, and relaxed with its cell in r²SCAN (our DFT code). The gap with vibrations is from one snapshot, so its difference from the gap at rest is noisy. A gap is at Γ. It passes over one filled level for every 20 anions, and up to as many empty ones that are spread over fewer than ten atoms. The optical permittivity is from r²SCAN in VASP.", "check_against_measurements": {"summary": "Barriers for holes were compared with 18 photoemission values from three groups, mostly of simple oxides on GaN. A change of insulator within one group's values was 0.63 eV off, against 1.03 eV for predicting no change, but among the metal oxides alone it was hardly better than predicting no change. Barriers for electrons failed the same check (1.6 eV off, no better than no change), and oxynitrides, the interface's own dipole and the other properties are unchecked.", "properties": {"barrier for holes": {"bar": "missed, with an error in a change of 0.63 eV, where 0.5 was allowed and predicting no change gives 1.03", "least_change_taken_as_resolved": "0.65 eV"}}, "failed": {"barrier for electrons": "an error in a change of 1.63 eV, against a bar of 0.50 and 1.60 for predicting no change"}}, "known_limit": "Against 12 measured cases on GaN and SiC, ten of this method's conduction edges were within about 0.8 eV, as often high as low. MgO's was about 3 eV too low, and that of an oxide of Al and Ti 1.5 eV too high. So a change in the barrier for electrons between insulators was no better than predicting none.", "caveats": ["By our own rule, a cell is partly crystallised if its cations' strongest Bragg peak is over half a perfect crystal's. Glassy ones have 0.15 to 0.4 of it, and some lie between.", "The hybrid's gaps of these glasses can miss those of real films by about 2 eV either way. Silica's is 9.9 eV against a measured 8.9 (Afanas'ev and Stesmans, 2000), and MgO's barriers on GaN are 2.3 eV for holes and 0.1 for electrons, against a measured 1.2 and 2.8 (Supardan and colleagues, 2019)."], "quench_ps": 15.0, "partly_crystallised": false, "density_g_cm3": 6.091, "optical_permittivity_zz": 3.552, "gap_ev": {"r2scan": 3.907, "hse06": 5.003, "dielectric_dependent_pbe0": 6.074, "dielectric_dependent_pbe0_with_vibrations": 6.008}, "cations": {"Mg": {"anions_around": 4.8, "median_bond_angstrom": 2.03}, "Ta": {"anions_around": 5.9, "median_bond_angstrom": 1.982}}, "largest_force_left_ev_angstrom": 0.046, "structure_from_learned_potential": {"lattice_angstrom": [[11.261, 0.0, 0.0], [0.0, 11.261, 0.0], [0.0, 0.0, 11.261]], "sites_fractional": [["Ta", 0.7519, 0.5182, 0.3582], ["O", 0.8276, 0.0857, 0.6262], ["O", 0.0475, 0.9858, 0.6856], ["Ta", 0.7576, 0.837, 0.2543], ["Mg", 0.344, 0.8651, 0.8452], ["Ta", 0.72, 0.5141, 0.8953], ["O", 0.2859, 0.4101, 0.6656], ["Mg", 0.3532, 0.744, 0.5322], ["Mg", 0.7754, 0.0352, 0.7941], ["O", 0.3362, 0.9662, 0.3433], ["Mg", 0.5848, 0.5193, 0.6179], ["O", 0.5302, 0.1547, 0.3622], ["O", 0.6926, 0.6782, 0.322], ["Mg", 0.1239, 0.9674, 0.5197], ["Mg", 0.8587, 0.9185, 0.5805], ["Mg", 0.3277, 0.2994, 0.2404], ["O", 0.8623, 0.3266, 0.668], ["O", 0.5175, 0.6769, 0.6518], ["Mg", 0.4526, 0.5988, 0.9836], ["O", 0.2646, 0.6018, 0.5829], ["O", 0.6753, 0.911, 0.8781], ["O", 0.4379, 0.0106, 0.9277], ["O", 0.2798, 0.1838, 0.0732], ["Ta", 0.138, 0.0956, 0.7756], ["O", 0.8079, 0.9844, 0.2042], ["O", 0.78, 0.1446, 0.3848], ["Mg", 0.1317, 0.8423, 0.0262], ["O", 0.6626, 0.2759, 0.5512], ["O", 0.1736, 0.9004, 0.8591], ["O", 0.4844, 0.0726, 0.5614], ["O", 0.9121, 0.7588, 0.2351], ["O", 0.2893, 0.451, 0.3057], ["O", 0.4566, 0.2486, 0.6661], ["O", 0.6582, 0.6659, 0.8488], ["Ta", 0.8349, 0.2252, 0.5202], ["Ta", 0.1054, 0.1523, 0.0957], ["O", 0.612, 0.9377, 0.3114], ["O", 0.2368, 0.7783, 0.1545], ["O", 0.9523, 0.1683, 0.17], ["O", 0.0412, 0.95, 0.3683], ["Mg", 0.1888, 0.902, 0.2708], ["O", 0.103, 0.5578, 0.2236], ["O", 0.9434, 0.6097, 0.4466], ["O", 0.8128, 0.8491, 0.4238], ["Ta", 0.4829, 0.9775, 0.4104], ["Ta", 0.158, 0.2348, 0.4391], ["O", 0.0852, 0.2412, 0.7396], ["O", 0.5587, 0.0505, 0.1025], ["Ta", 0.4393, 0.1632, 0.0315], ["O", 0.0745, 0.6413, 0.7022], ["Mg", 0.6108, 0.3843, 0.1502], ["O", 0.3038, 0.0911, 0.7645], ["O", 0.0107, 0.2924, 0.0028], ["Mg", 0.429, 0.3772, 0.7812], ["O", 0.6552, 0.8097, 0.1134], ["O", 0.1999, 0.1187, 0.5433], ["Ta", 0.5026, 0.2513, 0.5008], ["O", 0.6053, 0.4976, 0.0166], ["O", 0.0482, 0.6919, 0.9987], ["O", 0.3615, 0.5771, 0.1231], ["O", 0.3372, 0.2795, 0.4333], ["O", 0.8371, 0.1046, 0.9371], ["O", 0.8522, 0.5444, 0.7657], ["Mg", 0.9598, 0.6117, 0.132], ["O", 0.1488, 0.7463, 0.3653], ["O", 0.0975, 0.1002, 0.9359], ["O", 0.7179, 0.5731, 0.5282], ["O", 0.3508, 0.6317, 0.3905], ["O", 0.7192, 0.248, 0.1343], ["Mg", 0.7047, 0.2895, 0.7424], ["Ta", 0.9899, 0.7648, 0.4007], ["Ta", 0.5732, 0.9032, 0.0049], ["Ta", 0.2297, 0.5455, 0.7506], ["O", 0.4728, 0.7809, 0.942], ["O", 0.8543, 0.577, 0.9844], ["Mg", 0.6641, 0.745, 0.489], ["Ta", 0.5954, 0.7859, 0.7473], ["O", 0.362, 0.5192, 0.8562], ["Mg", 0.8697, 0.5011, 0.594], ["O", 0.8645, 0.5034, 0.2358], ["Mg", 0.9775, 0.35, 0.8183], ["O", 0.4779, 0.9129, 0.7307], ["O", 0.2622, 0.7169, 0.7844], ["O", 0.9935, 0.1944, 0.4488], ["Mg", 0.9249, 0.0678, 0.311], ["Ta", 0.851, 0.2324, 0.0325], ["O", 0.4748, 0.4318, 0.5143], ["Mg", 0.009, 0.4731, 0.3508], ["O", 0.9573, 0.7911, 0.8051], ["O", 0.0895, 0.4906, 0.8458], ["O", 0.5011, 0.8318, 0.4847], ["O", 0.4723, 0.2822, 0.1432], ["O", 0.6327, 0.1302, 0.7762], ["O", 0.4598, 0.2391, 0.8892], ["O", 0.6122, 0.436, 0.7682], ["Ta", 0.2576, 0.6275, 0.2369], ["O", 0.8573, 0.3938, 0.4444], ["O", 0.1361, 0.4022, 0.4702], ["O", 0.1695, 0.212, 0.2695], ["Ta", 0.9748, 0.6327, 0.8586], ["Ta", 0.3102, 0.4749, 0.4743], ["Mg", 0.6714, 0.1091, 0.2464], ["O", 0.7935, 0.3471, 0.9083], ["O", 0.6281, 0.4267, 0.3133], ["O", 0.0026, 0.8187, 0.5626], ["Ta", 0.4733, 0.0915, 0.7436], ["O", 0.2328, 0.8573, 0.5991], ["O", 0.1199, 0.9919, 0.1318], ["O", 0.7157, 0.8342, 0.6475], ["Ta", 0.1184, 0.8104, 0.716]]}, "structure_after_r2scan": {"lattice_angstrom": [[11.22, 0.039, -0.208], [0.039, 11.26, 0.008], [-0.208, 0.008, 11.28]], "sites_fractional": [["Ta", 0.7514, 0.5219, 0.3569], ["O", 0.8285, 0.0883, 0.6296], ["O", 0.0468, 0.9831, 0.6783], ["Ta", 0.7557, 0.8426, 0.2557], ["Mg", 0.3454, 0.8641, 0.8394], ["Ta", 0.7168, 0.5164, 0.8958], ["O", 0.2845, 0.4068, 0.665], ["Mg", 0.3598, 0.7414, 0.5369], ["Mg", 0.7743, 0.0317, 0.7961], ["O", 0.3312, 0.9652, 0.3476], ["Mg", 0.5881, 0.521, 0.6138], ["O", 0.5247, 0.1543, 0.3632], ["O", 0.6924, 0.6832, 0.3219], ["Mg", 0.1347, 0.9621, 0.5166], ["Mg", 0.871, 0.9214, 0.5849], ["Mg", 0.3303, 0.2957, 0.2437], ["O", 0.8641, 0.33, 0.6711], ["O", 0.5174, 0.677, 0.6493], ["Mg", 0.4483, 0.6024, 0.9878], ["O", 0.2658, 0.6012, 0.585], ["O", 0.6732, 0.9076, 0.8777], ["O", 0.4445, 0.0151, 0.9194], ["O", 0.2805, 0.1732, 0.0796], ["Ta", 0.1382, 0.0932, 0.7715], ["O", 0.803, 0.991, 0.2083], ["O", 0.777, 0.1484, 0.3875], ["Mg", 0.1331, 0.8406, 0.021], ["O", 0.6635, 0.279, 0.5532], ["O", 0.1756, 0.9016, 0.8562], ["O", 0.4877, 0.0719, 0.5628], ["O", 0.9096, 0.7622, 0.2334], ["O", 0.2883, 0.4491, 0.3061], ["O", 0.457, 0.248, 0.6675], ["O", 0.653, 0.6697, 0.8509], ["Ta", 0.8368, 0.2273, 0.5231], ["Ta", 0.1041, 0.1493, 0.0935], ["O", 0.6103, 0.9373, 0.314], ["O", 0.2355, 0.778, 0.1562], ["O", 0.9527, 0.1691, 0.1701], ["O", 0.041, 0.9518, 0.368], ["Mg", 0.1837, 0.9019, 0.2682], ["O", 0.1007, 0.5592, 0.2238], ["O", 0.9444, 0.61, 0.4425], ["O", 0.8183, 0.8521, 0.4257], ["Ta", 0.4817, 0.9774, 0.4118], ["Ta", 0.1587, 0.2327, 0.4371], ["O", 0.0839, 0.2392, 0.7347], ["O", 0.5549, 0.0479, 0.1052], ["Ta", 0.438, 0.1629, 0.0322], ["O", 0.0719, 0.6357, 0.6991], ["Mg", 0.609, 0.3862, 0.1477], ["O", 0.3035, 0.0923, 0.7588], ["O", 0.0084, 0.2884, 0.0018], ["Mg", 0.4341, 0.3781, 0.7813], ["O", 0.6609, 0.8082, 0.1112], ["O", 0.2018, 0.116, 0.5414], ["Ta", 0.5027, 0.2485, 0.5047], ["O", 0.6043, 0.5003, 0.0147], ["O", 0.0455, 0.6916, 0.9992], ["O", 0.3593, 0.5762, 0.1253], ["O", 0.3358, 0.2798, 0.4365], ["O", 0.8355, 0.1011, 0.9414], ["O", 0.8455, 0.5497, 0.7655], ["Mg", 0.9554, 0.6151, 0.1314], ["O", 0.1499, 0.7487, 0.3648], ["O", 0.1029, 0.1027, 0.9312], ["O", 0.7199, 0.5766, 0.527], ["O", 0.3506, 0.6302, 0.3933], ["O", 0.7162, 0.2475, 0.133], ["Mg", 0.7075, 0.2911, 0.7426], ["Ta", 0.991, 0.7645, 0.3979], ["Ta", 0.5727, 0.9027, 0.0044], ["Ta", 0.2289, 0.5405, 0.75], ["O", 0.4642, 0.7846, 0.9536], ["O", 0.8561, 0.575, 0.9826], ["Mg", 0.6712, 0.749, 0.4866], ["Ta", 0.601, 0.7888, 0.7405], ["O", 0.3623, 0.5163, 0.8581], ["Mg", 0.873, 0.5035, 0.596], ["O", 0.8607, 0.5053, 0.2348], ["Mg", 0.9814, 0.3439, 0.8221], ["O", 0.4786, 0.9107, 0.7291], ["O", 0.2585, 0.7122, 0.7903], ["O", 0.9926, 0.1984, 0.4496], ["Mg", 0.9236, 0.0738, 0.3131], ["Ta", 0.8467, 0.2311, 0.0336], ["O", 0.4742, 0.4304, 0.5165], ["Mg", 0.0081, 0.4736, 0.3487], ["O", 0.9597, 0.7892, 0.7995], ["O", 0.0893, 0.4875, 0.8459], ["O", 0.5053, 0.8319, 0.4862], ["O", 0.471, 0.284, 0.1422], ["O", 0.6347, 0.1326, 0.7776], ["O", 0.4577, 0.2401, 0.8903], ["O", 0.6119, 0.4376, 0.7659], ["Ta", 0.2571, 0.6265, 0.2374], ["O", 0.8551, 0.3962, 0.4468], ["O", 0.1352, 0.4011, 0.4669], ["O", 0.1691, 0.208, 0.2686], ["Ta", 0.9753, 0.6302, 0.8563], ["Ta", 0.3086, 0.4736, 0.4755], ["Mg", 0.6661, 0.1115, 0.249], ["O", 0.7899, 0.3472, 0.9086], ["O", 0.6251, 0.4328, 0.3102], ["O", 0.01, 0.8138, 0.5602], ["Ta", 0.4742, 0.0921, 0.7468], ["O", 0.2401, 0.8544, 0.607], ["O", 0.1116, 0.9879, 0.126], ["O", 0.7231, 0.836, 0.6467], ["Ta", 0.1193, 0.8053, 0.7141]]}, "run_times": ["r²SCAN and HSE06 on the channel's crystal in our DFT code (8 atoms): 8 s on 16 vCPUs (Intel Xeon).", "melt, quench and vibrations of the glass with PET-MAD, 6 runs (110 atoms): 1,496 to 3,610 s each on 4 vCPUs (AMD EPYC).", "r²SCAN relaxation of the glass in our DFT code, 6 runs (110 atoms): 138 to 618 s each on 16 vCPUs (AMD EPYC, Intel Xeon).", "levels of the glass in our DFT code, once with HSE06 and twice with dielectric-dependent PBE0, 6 runs (110 atoms): 251 to 332 s each on 16 vCPUs (AMD EPYC).", "melt and quench of the insulator on the channel with PET-MAD, 10 runs (279 atoms): 734 to 1,786 s each on 16 vCPUs (AMD EPYC, Intel Xeon).", "r²SCAN relaxation of the stack in our DFT code, 10 runs (375 atoms): 192 to 468 s each on 16 vCPUs (AMD EPYC, Intel Xeon)."]}